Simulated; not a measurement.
{"formula": "Cs2USeBr5", "space_group": "I4mm", "property": "band gap", "method": {"name": "HSE06, without phonons or spin–orbit coupling", "program": "dft", "known_error": "We have no test on such magnets, and in our tests on four magnetic dioxides of actinides HSE06 missed the measured gap by 0.3 eV on average."}, "notes": ["Whether the gap is direct is judged in the zone of the magnetic cell, which is twice as large as the crystal's primitive cell and folds its bands.", "Spin–orbit coupling, which is left out, splits a partly filled f shell, and may change this gap markedly.", "The remaining notes are on the crystal's structure and ground state.", "The ground state's moments on uranium are the spins alone, without the orbital moments that spin–orbit coupling brings. The real moments on uranium, and their order, may be quite different, or they may vanish.", "r²SCAN+U can choose the wrong magnetic order, or give one to a crystal that really has none."], "values": {"band_gap_eV": 2.3, "gap_type": "indirect", "least_direct_gap_eV": 2.4, "band_gap_with_spin_orbit_eV": null, "sizes_of_the_largest_moments_within_atomic_spheres_μB": {"U": 1.24, "Se": 0.14}}, "structure": {"cell": {"a": 7.849, "c": 11.195}, "sites": [["Cs", "4b", 0, 0.5, 0], ["U", "2a", 0, 0, 0.241], ["Se", "2a", 0, 0, 0.0135], ["Br", "2a", 0, 0, 0.4882], ["Br", "8c", 0.2487, 0.2487, 0.2507]], "relaxed_in": "r²SCAN+U (U = 1 eV on uranium)", "starting_structure": "a calculated one from the Alexandria database"}, "ground_state": {"method": "r²SCAN+U", "program": "dft", "energy_above_hull_meV_per_atom": 70, "band_gap_eV": 1.34, "band_gap_with_spin_orbit_eV": 1.06, "magnetic_order": "antiferromagnetic"}, "notes_on_the_results": {"notes": ["HSE06 with spin–orbit coupling isn't set up here for magnets. The change that the coupling makes in r²SCAN+U would leave a gap of 2.02 eV, but what it does to this partly filled shell there needn't hold in HSE06."]}, "run_times": {"this_property": ["HSE06 single point with band energies, 2 runs (18 atoms, 18 k-points, bands at 5 k-points, spin-polarised): 4.8 to 5.0 min each on 32 vCPUs (Intel Xeon).", "PBEsol+U single point, 2 runs (18 atoms, 4 k-points, spin-polarised): 14 to 15 s each on 4 vCPUs (Intel Xeon).", "PBEsol+U search for the lowest filling of the orbitals (18 atoms, 4 k-points, spin-polarised, light settings): 42 s on 4 vCPUs (Intel Xeon).", "Together these used 5.3 vCPU-hours."]}}